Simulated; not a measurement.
{"formula": "Pd4SnGe3", "space_group": "Pm", "property": "plasma frequency and Fermi velocity", "method": {"name": "r²SCAN", "program": "The DFT code and BoltzTraP2 26.3.1", "known_error": "In our tests on 28 metals, its plasma frequencies missed the measured ones by 13% in the median and were mostly too high, most of all in the magnets Fe and FeSn, at 1.7 and 2.6 times the measured."}, "notes": ["BoltzTraP2 interpolated the bands from 399 irreducible k-points. The sums over the Fermi surface are at 300 K, without spin–orbit coupling. The plasma frequency is Drude's, unscreened. All electrons are taken to have one mean free path λ, which isn't calculated. Correlations that make electrons heavier are left out."], "structure": {"cell": {"a": 5.906, "b": 3.623, "c": 6.36, "beta": 90.21}, "sites": [["Pd", "1a", 0, 0, 0], ["Pd", "1a", 0.4888, 0, 0.894], ["Pd", "1b", 0.014, 0.5, 0.3645], ["Pd", "1b", 0.4867, 0.5, 0.4952], ["Sn", "1a", 0.812, 0, 0.6066], ["Ge", "1a", 0.3138, 0, 0.2674], ["Ge", "1b", 0.1913, 0.5, 0.775], ["Ge", "1b", 0.6901, 0.5, 0.1114]], "relaxed_in": "r²SCAN", "starting_structure": "a calculated one from the Open Quantum Materials Database"}, "values": {"plasma_frequency_eV": 4.91, "rms_fermi_velocity_1e5_m_per_s": 7.73, "resistivity_times_mean_free_path_1e-16_ohm_m2": 16.5, "lowest_plasma_frequency_eV": 4.35, "highest_plasma_frequency_eV": 5.23, "resistivity_times_mean_free_path_along_best_axis_1e-16_ohm_m2": 13.7, "resistivity_times_mean_free_path_along_worst_axis_1e-16_ohm_m2": 22.1}, "ground_state": {"method": "r²SCAN", "program": "dft", "energy_above_hull_meV_per_atom": 16, "magnetic_order": "none"}, "notes_on_the_results": {"notes": ["The plasma frequency is 5.23 eV at 2° from the normal to the bc plane, 5.12 along b and 4.35 at 2° from c, with a root mean square of 4.91. On their own k-mesh, these sums have 0.26 states per eV and atom at the Fermi level.", "The resistivity times λ is 13.7 × 10⁻¹⁶ Ω m² normal to the bc plane, 15.6 along b and 22.1 along c, with a harmonic mean of 16.5."]}, "run_times": {"this_property": ["r²SCAN single point with band energies, 3 runs (8 atoms, 320 k-points): from 14 s (bands at 154 k-points) to 23 s (bands at 320 k-points) on 16 vCPUs (AMD EPYC), summing to 58 s.", "BoltzTraP2, band interpolation and Boltzmann transport, 2 runs (8 atoms): 8 s (4 bands, 399 irreducible k-points) and 9 s (5 bands, 154 irreducible k-points) on 4 vCPUs (AMD EPYC).", "Together these used 17 vCPU-minutes."]}}